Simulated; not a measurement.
{"material": "amorphous In₉₄Zn₆ oxide", "family": "amorphous oxide semiconductors", "design": {"base": "In", "second": "Zn", "second_percent": 6, "third": null, "third_percent": 0, "fourth": null, "fourth_percent": 0}, "nominal_atomic_percent": {"In": 38.06, "O": 59.51, "Zn": 2.43}, "method": "The learned potential PET-MAD-S 1.6 cooled 6 melts of about 100 atoms (starting temperature 3300 to 3600 K) at 75 to 240 K/ps, with its pressure corrected to DFT's, to 45% of their starting temperature, and then to 300 K in a few ps. r²SCAN+rVV10 then relaxed each glass's atoms and volume at 0 K. Springs kept the hot anions from pairing. So fast a quench leaves more disorder than a real glass has, and the composition may really crystallise or unmix. VASP then calculated the cells in r²SCAN+rVV10 at one k-point, without spin. A cell counts as relaxed if no force is over 0.15 eV/Å. A learned potential proposes how the ions follow a strain or a field, and directions in which it slides are pinned. That can leave one cell's modulus a fifth too high. The moduli are Voigt's averages, an upper bound. Neighbours are counted within 1.32 times the cation's usual distance to its three nearest anions, and their means are over the cations. The mean bond length averages each kind of bond's median. The formation energy is from the elements' crystals and molecules, whose runs had their own cutoff and k-meshes, with no correction. The electrons' responses are plain r²SCAN's. ε∞ is from our DFT code, by perturbation theory on a 3×3×3 mesh, with the cells as VASP had relaxed them. The ions' part of κ is VASP's, with Born charges from a finite field at one k-point. The spectrum is VASP's, of independent electrons on a 3×3×3 mesh, with the empty bands raised by HSE06's shift. Tauc's line is fitted where α is 30,000 to 200,000 per cm, and no gap is given where it ends well below the cells' lowest transitions. The index is at 633 nm, from our DFT code's ε∞, with that spectrum's dispersion.", "check_against_measurements": {"summary": "Against measurements on dense films and bulk glasses of oxides and oxynitrides, this method's mean error, and its root-mean-square error in a change, were: density 1% low and 5% (45 cases); Young's modulus 18% low and 21% (29 cases); index 1% high and 3% (34 cases); dielectric constant κ 3% low and 37% (76 cases); Tauc gap 13% low and 23% (31 cases, and 1 with no value). Over amorphous materials of all sorts, they were 1% high and 2% for 50 bond lengths, and 1% high and 13% for 53 coordination numbers. No formation energy or thermal conductivity was compared. Those cases had ε∞ from VASP's finite field at one k-point, so the index and κ with our DFT code's ε∞ haven't been compared with measurements.", "properties": {"density": {"bar": "met", "least_change_taken_as_resolved": "12%"}, "Young's modulus": {"bar": "missed, with an error in a change of 21% (23% among films), against a bar of 11% and 64% for predicting no change", "least_change_taken_as_resolved": "26%"}, "refractive index": {"bar": "missed, with an error in a change of 4.1% among films, against a bar of 3.5% and 19% for predicting no change", "least_change_taken_as_resolved": "7%"}, "dielectric constant κ": {"bar": "missed, with an error in a change of 37% (45% among films), against a bar of 15% and 90% for predicting no change", "least_change_taken_as_resolved": "57%"}, "mean bond length": {"bar": "missed, with an error in a change of 2.7% among films, against a bar of 2% and 22% for predicting no change", "least_change_taken_as_resolved": "4%"}, "mean coordination number": {"bar": "missed, with an error in a change of 13% (15% among films), against a bar of 10% and 69% for predicting no change", "least_change_taken_as_resolved": "17%"}}}, "density_g_per_cm3": {"mean": 6.791, "standard_error": 0.04, "cells": 6}, "youngs_modulus_gpa": {"mean": 108.893, "standard_error": 3.477, "cells": 6}, "refractive_index": {"mean": 2.231, "standard_error": 0.004, "cells": 4}, "static_dielectric_constant": {"mean": 16.303, "standard_error": 0.153, "cells": 4}, "mean_coordination": {"mean": 5.49, "standard_error": 0.04, "cells": 6}, "mean_bond_length_angstrom": {"mean": 2.152, "standard_error": 0.002, "cells": 6}, "formation_energy_ev_per_atom": {"mean": -1.756, "standard_error": 0.005, "cells": 6}, "reuss_lower_bound_on_youngs_modulus_gpa": 93.994, "neighbours": {"In": {"O": {"number": 5.566, "median_distance_angstrom": 2.16}}, "O": {"In": {"number": 3.555, "median_distance_angstrom": 2.16}, "Zn": {"number": 0.182, "median_distance_angstrom": 1.994}}, "Zn": {"O": {"number": 4.333, "median_distance_angstrom": 1.994}}}, "notes_on_the_results": {"remarks": ["5 of the 6 melts showed Bragg peaks at first, and ended amorphous only when cooled again, faster.", "HSE06's highest filled and lowest empty levels at Γ, which may be a defect's, lie 1.95, 1.89, 2.05, 2.08 eV apart in the cells. It puts the six levels on each side of the gap 1.05 eV further apart, on average, than r²SCAN does.", "No Tauc gap is given, since the fitted line ends below the cells' lowest transitions.", "The cells' own indices are 2.226, 2.244, 2.227, 2.227, and those cells' mean density is 6.805 g/cm³.", "These cells' mean spectrum absorbs at the index's wavelength (α is about 1,000 cm⁻¹), so that figure is the real part."]}, "run_times": ["melt and quench on the learned potential PET-MAD-S 1.6, 6 runs (99 to 101 atoms): 9,926 to 15,269 s each on 4 vCPUs (AMD EPYC, Intel Xeon).", "r²SCAN response to a field in our DFT code, 4 runs (99 to 101 atoms): 29 to 34 s each on one H100."]}